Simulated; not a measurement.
{"subject": "InGaZnO₄ with Ce on 11.1% of the In sites (1.4×10²¹ cm⁻³)", "series": ["Dopants on 11.1% of the In sites of InGaZnO₄ (1.4×10²¹ cm⁻³)", "Ce on In in InGaZnO₄"], "host": {"name": "InGaZnO₄", "space_group": "R3m", "conventional_vectors_ang": {"a": [-1.655, 2.867, 0.0], "b": [3.311, 0.0, 0.0], "c": [0.0, 0.0, -25.765]}, "about": "Its lattice was relaxed beforehand in our DFT code, with r²SCAN. It's a crystal with its Ga and Zn in separate layers. Real IGZO has those mixed, and in transistors is mostly amorphous.", "conduction_edge_at": "Γ", "valence_edge_at": "0.33 of the way from Γ to Z"}, "cell": {"about": "One neutral dopant in a periodic cell with the undoped lattice, so the dopants form an ordered array, all of them substitutional, with no pairs, clusters or compensating defects. It doesn't show whether so much can be dissolved, or how much of it would be active in a real sample. In particular, one neutral dopant can't form a negative DX centre by taking another's electron.", "formula": "Zn9In8Ga9O36Ce", "nearest_dopants_apart_ang": 9.9, "vectors_ang": [[-4.966, 8.601, 0.0], [9.932, 0.0, 0.0], [4.966, -0.956, -8.588]]}, "structure": {"method": "r²SCAN in VASP 6.6.1 (our patched build), on a k-mesh of 3×3×3, through Γ, with our own optimiser. PBEsol first relaxed 6 starts with no symmetry in a cell of 63 atoms: the dopant on its site, with its neighbours moved out or in, with a bond broken in either of two ways, and shaken. r²SCAN then relaxed the lowest few there, each with the symmetry that it nearly had, and the best once more with no symmetry and a bond stretched. A form with less symmetry is taken only if it's lower by about 0.03 eV. In r²SCAN, a dopant whose valence differs from the replaced atom's began with a moment, and unless one is given lost it, or was lower without it. A hybrid's own relaxation, which wasn't run, might trap a carrier that this leaves free.", "site": "In site, beside 6 O", "point_group": "m", "dopant's_move_ang": 0.06, "bonds_ang": ["O 2.325", "O 2.326", "O 2.331", "O 2.331", "O 2.332", "O 2.332"], "the_replaced_atom's_bonds_ang": ["O 2.185", "O 2.185", "O 2.185", "O 2.191", "O 2.191", "O 2.191"], "atoms_near_the_dopant_ang": ["Ce 0.000 0.000 0.000", "O 0.000 2.080 -1.040", "O 0.000 -2.028 1.138", "O 1.803 -1.042 -1.047", "O -1.803 -1.042 -1.047", "O 1.761 1.007 1.151", "O -1.761 1.007 1.151", "O 0.000 0.000 -2.784", "In -1.677 2.900 0.075", "In 1.677 2.900 0.075", "In 3.351 -0.004 0.061", "In -3.351 -0.004 0.061", "In 1.677 -2.906 0.074", "In -1.677 -2.906 0.074", "Ga 0.000 1.936 -2.976", "Ga 1.674 -0.973 -2.980", "Ga -1.674 -0.973 -2.980", "O 0.000 -0.010 3.603", "Zn 0.000 -1.938 3.100", "Zn 1.676 0.967 3.117", "Zn -1.676 0.967 3.117", "O 3.299 1.903 -1.028", "O -3.299 1.903 -1.028", "O 0.000 -3.814 -1.023", "O 0.000 3.831 1.121", "O 3.319 -1.912 1.130", "O -3.319 -1.912 1.130"], "notes": ["This cell's shape keeps only a mirror of the crystal's symmetry."]}, "lattice_strain": {"method": "r²SCAN in VASP 6.6.1 (our patched build): the doped cell's stress, less the undoped cell's and corrected for the plane waves' cutoff and the forces left on its atoms, over the host's stiffness. This is the strain that would free the cell, to first order, averaged over the dopant's orientations. It includes the free carriers' own effect. The bands below are at the undoped lattice, and the gap's further change is the undoped host's under this strain, in r²SCAN.", "known_error": "Against measured lattices, for 17 dopants in Si, Ge, diamond, GaAs, GaSb and two oxides, the median error in the strain over the dopants' density was 0.25 Å³, or 9%, with every sign right, which passed our check. In those oxides, Nb's in SrTiO₃ was 1% too large, and Sn's in In₂O₃ 37% too small. It has no layered host. ", "mean_linear_strain_percent": 0.45, "by_axis_percent": {"across c": 0.723, "along c": -0.095}, "linear_strain_over_the_dopants'_density_ang3": 3.3, "gap's_further_change_eV": -0.038}, "bands": {"method": "Each method is a self-consistent run in VASP 6.6.1 (our patched build) on the structure above, with a Gaussian smearing of 0.08 eV and no spin–orbit coupling. Our own script unfolds its orbitals by projecting them on the host's Bloch states. A doped cell's band edge is where most of the weight of the host's edge state has gone, so the dopant's own states may lie in the gap beyond it. Where the dopant splits degenerate states, an edge or valley is the mean of those that fold onto one k-point of the cell. Changes are from the same cell with no dopant, and an edge's own shift is against the mean potential at the cores of the host's atoms beyond the dopant's neighbours. A share on an atom is that of the weight within all the atoms' spheres. Carriers count as free where over half of their orbital (or 35%, if that gives a whole number of them) lies on the host's few states nearest the edge, or nearly all on its nearest dozen, and the edge itself holds some. Two filled orbitals that share one such state evenly count as one. The plane waves reach 430 eV, with the PAW files Ce_GW, Ga_d_GW, In_d_GW, O_GW and Zn_GW. The undoped host's Fermi surface for that many carriers comes from fine k-meshes of its primitive cell, in the same method, at 0 K, and gives the rigid bands' values. The unfolded band's shift and slope at one pair of k-points then give the values with the dopant, and those with the same carriers in a uniform background in its place. Those points lie away from the array's Bragg planes, on HSE06's surface for the nearest of 0.5, 1, 2 or 3 carriers in the cell. An ordered array also slows an orbital just by mixing in the host's states that it folds nearby, as a random alloy wouldn't. So the slope is divided by that which the same mixture of up to 14 of the nearest would have in the rigid bands. The Fermi level and the edges keep the array's repulsion between those states, except among nearly level ones, whose mean is taken. The optical mass is ne²/ε₀ωp², with ωp unscreened, so a measured plasma edge lies lower by about √ε∞. It has no enhancement by phonons. None of these functionals has the carriers' dynamical screening, which narrows a real doped crystal's gap, and only the hybrid has part of their exchange. The absorption edge is the lowest vertical transition that the carriers don't block, whether or not it's allowed, with no excitons or band tails. The band that holds no carriers is taken to shift as its edge does. The array folds host states near the conduction edge onto each other, and the dopant's self-consistent potential mixes them. The scattering potential is the root-mean-square matrix element between those that first become nearly level, about 1.51 eV from the edge and 0.73 Å⁻¹ apart, times the cell's volume. Where a second band is nearly level at the same wavevector, the mean includes the element with it too, which may be zero by symmetry. In the Born approximation the rate of scattering between them goes as its square. It isn't a mobility, and says nothing of scattering between other states. It's left out where the dopant mixes them strongly with further levels. Levels are from the doped cell's valence edge, and their ranges are over the k-points that were run. The dopant's own are the states with over a quarter of their weight on it, within the energies that were looked at.", "known_error": "The masses missed our check against measured plasma energies: for 10 pairs of host and dopant, HSE06's median error was 32%, and the meta-GGAs' 19 to 34%. In HSE06, Mo in In₂O₃ got no mass, and counts as a miss. P in Ge was within 1%, Sn in In₂O₃ about 10% too light, C in GaAs 45% too heavy, and Nb in SrTiO₃ 65% too light. Two labs' masses for Al in ZnO themselves differ by a factor of 1.8. The rise of the absorption edge, or of the Fermi level over the valence edge, missed our check: for 10 donors in oxides and GaN, HSE06's was always above the measured one, by a median of 0.24 eV, or 82%, and the meta-GGAs' by 0.23 to 0.29 eV. It had the right order in 39 of the 41 pairs of one lab's samples that differ by over 0.05 eV. The gap's narrowing by carriers missed our check: for Si in β-Ga₂O₃ and Zn in GaAs, HSE06 gave only about 12% of that inferred from measurements, and the meta-GGAs about 5%. Which of a dopant's carriers are bound, and its own levels, weren't checked against measurements, and one dopant in a cell can't be a mixture of charge states. Mo on 6.25% of In₂O₃'s In sites has no free electrons here in HSE06, though measured Mo-doped films have 2 to 5×10²⁰ cm⁻³. In our tests on F in ZnO and Al in Si, a cutoff of 620 eV with finer grids moved the meta-GGAs' change of gap, Fermi level and mass by at most 1%. For Al in 54 atoms of Si, a finer k-mesh moved HSE06's by 3%, 1% and under 1%. The array's shape matters. For 147 dopants in two shapes of cell, scaled to one concentration, r²SCAN's change of gap differed by a median of 0.012 eV (28% of it), and for one in ten by over 0.04 eV, or more than its own size. Between two shapes of cell, for 120 donors and acceptors in r²SCAN, the dopant's effect on the Fermi level differed by a median of 0.006 eV (2% of its depth), and for one in ten by over 0.04 eV (9%). Its effect on the mass differed by under 4% of the mass for nine in ten. ", "HSE06, a screened hybrid": {"k_mesh": "2×2×2, shifted off Γ", "spin": "It was started with a moment, and the array's moments are all parallel. An edge's level is the two spins' mean.", "outcome": "It gives no free carriers.", "moment_bohr_magnetons": {"cell": 1.0, "in_the_dopant's_sphere": 0.93, "in_its_neighbours'": -0.02}, "undoped_gap_eV": 2.995, "gap_change_eV": 0.175, "conduction_edge": {"shift_eV": 0.174, "weight_kept_percent": 92, "on_the_dopant_percent": 1.4, "minority_spin_over_majority_eV": 0.001}, "valence_edge": {"shift_eV": -0.001, "weight_kept_percent": 97, "on_the_dopant_percent": 0.2, "minority_spin_over_majority_eV": 0.001}, "gap_between_the_cell's_filled_and_empty_bands_at_the_k_points_run_eV": 0.134, "conduction_band_at_the_level_that_one_electron_for_each_dopant_would_reach": {"slope_over_the_undoped_band's": 1.0, "with_only_the_seven_nearest_put_down_to_the_array": 0.99, "with_the_array's_own_slowing": 0.98, "weight_kept_percent": 95, "on_the_dopant_percent": 0.5, "on_the_replaced_atom_when_undoped_percent": 2.9}, "scattering_potential_for_electrons_eV_ang3": 30.0, "impurity_bands_in_the_gap": [{"spin": "majority", "mean_eV": 3.03, "range_eV": [3.03, 3.03], "filled_percent": 100, "on_the_dopant_percent": 99, "on_its_neighbours_percent": 0, "can_hold_electrons": 1}], "dopant's_own_levels": [{"shell": "f", "lies": "in the gap", "spin": "majority", "mean_eV": 3.03, "range_eV": [3.03, 3.03], "filled_percent": 100, "on_the_dopant_percent": 99}], "energies_looked_at_eV": [-1.2, 6.7], "notes": ["The cell's own gap is narrower than that between these edges, since other states lie between them."]}, "r²SCAN, a meta-GGA": {"k_mesh": "3×3×3, through Γ", "spin": "It was started with a moment, and the array's moments are all parallel. An edge's level is the two spins' mean.", "outcome": "States that aren't host-like lie at the Fermi level and pin it, so each dopant gives about 0.34 free electrons to the host's conduction band, or 4.6×10²⁰ cm⁻³. That is our estimate of what the band holds once it has one Fermi level with those states, whose own levels are held fixed. The run's coarse k-mesh counts 0.24. It's more sensitive still to the dopant's bonds, which are r²SCAN's in every method. ", "moment_bohr_magnetons": {"in_the_dopant's_sphere": 0.69, "in_its_neighbours'": -0.04}, "undoped_gap_eV": 1.749, "gap_change_eV": 0.145, "conduction_edge": {"shift_eV": 0.15, "weight_kept_percent": 93, "on_the_dopant_percent": 0.4, "minority_spin_over_majority_eV": 0.002}, "valence_edge": {"shift_eV": 0.005, "weight_kept_percent": 98, "on_the_dopant_percent": 0.1, "minority_spin_over_majority_eV": 0.001}, "free_electrons": {"with_the_dopant": {"fermi_level_above_the_conduction_edge_eV": 0.729, "fermi_level_above_the_valence_edge_eV": 2.623, "absorption_edge's_rise_eV": 0.876, "optical_mass_in_electron_masses": 0.361, "unscreened_plasma_energy_eV": 1.33}, "undoped_with_rigid_bands": {"fermi_level_above_the_conduction_edge_eV": 0.764, "absorption_edge's_rise_eV": 0.766, "optical_mass_in_electron_masses": 0.35, "optical_mass_by_axis": {"across c": 0.35, "along c": 0.35}, "unscreened_plasma_energy_eV": 1.35, "states_at_the_fermi_level_per_eV_cm3": 1.1e+21}}, "conduction_band_at_the_level_that_0.5_electrons_for_each_dopant_would_reach": {"slope_over_the_undoped_band's": 0.97, "with_only_the_seven_nearest_put_down_to_the_array": 0.96, "with_the_array's_own_slowing": 0.94, "weight_kept_percent": 88, "on_the_dopant_percent": 4.8, "mostly_in_its_shell": "f", "on_the_replaced_atom_when_undoped_percent": 3.0}, "scattering_potential_for_electrons_eV_ang3": 31.0, "dopant's_own_levels": [{"shell": "f", "lies": "in the conduction band", "spin": "majority", "mean_eV": 2.62, "range_eV": [2.59, 2.69], "filled_percent": 74, "on_the_dopant_percent": 93}, {"shell": "f", "lies": "in the conduction band", "spin": "majority", "mean_eV": 4.06, "range_eV": [3.74, 4.23], "filled_percent": 0, "on_the_dopant_percent": 90}, {"shell": "f", "lies": "in the conduction band", "spin": "minority", "mean_eV": 4.48, "range_eV": [4.23, 4.93], "filled_percent": 0, "on_the_dopant_percent": 91}], "energies_looked_at_eV": [-1.2, 5.4]}, "TASK, a meta-GGA made for band gaps": {"k_mesh": "3×3×3, through Γ", "spin": "It was started with a moment, and the array's moments are all parallel. An edge's level is the two spins' mean.", "outcome": "States that aren't host-like lie at the Fermi level and pin it, so each dopant gives about 0.31 free electrons to the host's conduction band, or 4.2×10²⁰ cm⁻³. That is our estimate of what the band holds once it has one Fermi level with those states, whose own levels are held fixed. The run's coarse k-mesh counts 0.18. It's more sensitive still to the dopant's bonds, which are r²SCAN's in every method. ", "moment_bohr_magnetons": {"in_the_dopant's_sphere": 0.78, "in_its_neighbours'": -0.05}, "undoped_gap_eV": 2.671, "gap_change_eV": 0.141, "conduction_edge": {"shift_eV": 0.145, "weight_kept_percent": 94, "on_the_dopant_percent": 0.4, "minority_spin_over_majority_eV": 0.006}, "valence_edge": {"shift_eV": 0.005, "weight_kept_percent": 98, "on_the_dopant_percent": 0.1, "minority_spin_over_majority_eV": 0.0}, "free_electrons": {"with_the_dopant": {"fermi_level_above_the_conduction_edge_eV": 0.631, "fermi_level_above_the_valence_edge_eV": 3.442, "absorption_edge's_rise_eV": 0.773, "optical_mass_in_electron_masses": 0.366, "unscreened_plasma_energy_eV": 1.26}, "undoped_with_rigid_bands": {"fermi_level_above_the_conduction_edge_eV": 0.655, "absorption_edge's_rise_eV": 0.658, "optical_mass_in_electron_masses": 0.36, "optical_mass_by_axis": {"across c": 0.357, "along c": 0.365}, "unscreened_plasma_energy_eV": 1.27, "states_at_the_fermi_level_per_eV_cm3": 1.1e+21}}, "conduction_band_at_the_level_that_0.5_electrons_for_each_dopant_would_reach": {"slope_over_the_undoped_band's": 0.98, "with_only_the_seven_nearest_put_down_to_the_array": 0.97, "with_the_array's_own_slowing": 0.95, "weight_kept_percent": 90, "on_the_dopant_percent": 3.3, "mostly_in_its_shell": "f", "on_the_replaced_atom_when_undoped_percent": 2.8}, "scattering_potential_for_electrons_eV_ang3": 39.0, "dopant's_own_levels": [{"shell": "f", "lies": "in the conduction band", "spin": "majority", "mean_eV": 3.44, "range_eV": [3.41, 3.52], "filled_percent": 80, "on_the_dopant_percent": 96}, {"shell": "f", "lies": "in the conduction band", "spin": "majority", "mean_eV": 4.63, "range_eV": [4.49, 4.8], "filled_percent": 0, "on_the_dopant_percent": 92}, {"shell": "f", "lies": "in the conduction band", "spin": "minority", "mean_eV": 5.28, "range_eV": [5.1, 5.59], "filled_percent": 0, "on_the_dopant_percent": 92}], "energies_looked_at_eV": [-1.2, 6.3]}, "LAK, a meta-GGA made for gaps and bonding": {"k_mesh": "3×3×3, through Γ", "spin": "It was started with a moment, and the array's moments are all parallel. An edge's level is the two spins' mean.", "outcome": "States that aren't host-like lie at the Fermi level and pin it, so each dopant gives about 0.31 free electrons to the host's conduction band, or 4.2×10²⁰ cm⁻³. That is our estimate of what the band holds once it has one Fermi level with those states, whose own levels are held fixed. The run's coarse k-mesh counts 0.17. It's more sensitive still to the dopant's bonds, which are r²SCAN's in every method. ", "moment_bohr_magnetons": {"in_the_dopant's_sphere": 0.84, "in_its_neighbours'": -0.05}, "undoped_gap_eV": 1.981, "gap_change_eV": 0.157, "conduction_edge": {"shift_eV": 0.161, "weight_kept_percent": 94, "on_the_dopant_percent": 0.4, "minority_spin_over_majority_eV": 0.003}, "valence_edge": {"shift_eV": 0.004, "weight_kept_percent": 98, "on_the_dopant_percent": 0.1, "minority_spin_over_majority_eV": 0.001}, "free_electrons": {"with_the_dopant": {"fermi_level_above_the_conduction_edge_eV": 0.671, "fermi_level_above_the_valence_edge_eV": 2.81, "absorption_edge's_rise_eV": 0.83, "optical_mass_in_electron_masses": 0.355, "unscreened_plasma_energy_eV": 1.28}, "undoped_with_rigid_bands": {"fermi_level_above_the_conduction_edge_eV": 0.702, "absorption_edge's_rise_eV": 0.704, "optical_mass_in_electron_masses": 0.348, "optical_mass_by_axis": {"across c": 0.347, "along c": 0.35}, "unscreened_plasma_energy_eV": 1.29, "states_at_the_fermi_level_per_eV_cm3": 1.1e+21}}, "conduction_band_at_the_level_that_0.5_electrons_for_each_dopant_would_reach": {"slope_over_the_undoped_band's": 0.98, "with_only_the_seven_nearest_put_down_to_the_array": 0.97, "with_the_array's_own_slowing": 0.95, "weight_kept_percent": 90, "on_the_dopant_percent": 3.1, "mostly_in_its_shell": "f", "on_the_replaced_atom_when_undoped_percent": 3.0}, "scattering_potential_for_electrons_eV_ang3": 29.0, "dopant's_own_levels": [{"shell": "f", "lies": "in the conduction band", "spin": "majority", "mean_eV": 2.8, "range_eV": [2.78, 2.8], "filled_percent": 82, "on_the_dopant_percent": 97}, {"shell": "f", "lies": "in the conduction band", "spin": "majority", "mean_eV": 4.43, "range_eV": [4.24, 4.58], "filled_percent": 0, "on_the_dopant_percent": 87}, {"shell": "f", "lies": "in the conduction band", "spin": "majority", "mean_eV": 4.9, "range_eV": [4.88, 4.94], "filled_percent": 0, "on_the_dopant_percent": 97}, {"shell": "f", "lies": "in the conduction band", "spin": "minority", "mean_eV": 5.16, "range_eV": [4.96, 5.58], "filled_percent": 0, "on_the_dopant_percent": 87}], "energies_looked_at_eV": [-1.2, 5.6]}}, "run_times": ["PBEsol relaxation of a doped cell in VASP, 8 runs (63 atoms): 565 to 2,287 s each on 8 vCPUs (AMD EPYC, Intel Xeon).", "r²SCAN relaxation of a doped cell in VASP, 9 runs (63 atoms): 2,736 to 9,410 s each on 32 vCPUs (AMD EPYC, Intel Xeon).", "r²SCAN bands of the doped cell in VASP (63 atoms): 2,516 s on 32 vCPUs (Intel Xeon).", "r²SCAN bands of the undoped cell in VASP (63 atoms): 794 s on 32 vCPUs (AMD EPYC).", "TASK bands of the doped cell in VASP (63 atoms): 4,727 s on 32 vCPUs (Intel Xeon).", "TASK bands of the undoped cell in VASP (63 atoms): 708 s on 32 vCPUs (AMD EPYC).", "LAK bands of the doped cell in VASP (63 atoms): 1,707 s on 32 vCPUs (Intel Xeon).", "LAK bands of the undoped cell in VASP (63 atoms): 968 s on 32 vCPUs (AMD EPYC).", "HSE06 bands of the doped cell in VASP (63 atoms): 22,021 s on 32 vCPUs (AMD EPYC).", "HSE06 bands of the undoped cell in VASP (63 atoms): 5,249 s on 32 vCPUs (AMD EPYC).", "r²SCAN stress of the doped cell in VASP (63 atoms): 7,193 s on 32 vCPUs (Intel Xeon).", "r²SCAN stress of the undoped cell in VASP (63 atoms): 613 s on 32 vCPUs (AMD EPYC)."]}